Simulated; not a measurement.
{"property": "core-level binding energies and their shifts (XPS)", "molecule": "tBuCOOH", "molecule_name": "pivalic acid", "structure_from": "One conformer of a single free molecule, which r²SCAN+rVV10 in our DFT code relaxed from the learned potential OrbMol's. Some such vapours are largely dimers, and some of these compounds may never have been made.", "series": ["Core levels of the carboxylic acids, RCOOH, as free molecules, changing the group R"], "definition": "A binding energy is the energy that takes one electron out of that atom's core shell, with the other electrons relaxed and the nuclei held, as in the main line of an X-ray photoelectron spectrum (XPS). It counts from the vacuum level. A shift is this line less the other, so that a positive one is a higher binding energy. Its initial-state part is the change in the depth of the shell's Kohn–Sham level without a hole, and its final-state part is the rest, which is negative where the hole is better screened. Satellites, multiplets and vibrations are left out.", "method": "Plane-wave PAW DFT in VASP 6.6.1, in r²SCAN, HSE06, RPBE and PBEsol, all on that one structure, with a cutoff of 450 eV, real-space projectors, Gaussian smearing of 0.05 eV and a cube 16 Å wide, with the Coulomb kernel cut off. The PAW files are C, O and H. Each energy is the difference of two self-consistent total energies, with and without the hole (ΔSCF). The hole is spherical and has no spin, and the rest of the core is frozen. The runs have no spin. The electron leaves the molecule. With a hole the bands' fillings are held, with few or no empty bands, so VASP's warnings of too few bands and of their order are expected. The energy is minimised until a step gains under 3 meV, or for at most 40 steps (twice, if those still gain over 30), in PBEsol from the ground state's orbitals, and then in each other functional from the last one's. That aims at the state which grows out of the ground state, though where the hole pulls an empty level down, electrons can drift into it. Charges are Bader's, from critic2, and count the hole's own. They're only a rough guide to a shift, since a hole makes its atom's basin swell, and the border between two atoms of one element moves easily.", "scale": "The calculation gives only differences, so each functional is made to match one measured line of each element, which no shift depends on: C 1s at 290.84 eV in CH4 gas (as given by Wang and Chong, 2025); O 1s at 539.9 eV in H2O gas (as given by Ozaki et al., 2016).", "known_errors": "Our lab check was on free molecules. r²SCAN missed 90 measured shifts between two gases or two atoms of one by 0.14 eV on average, or 7% of their mean size (HSE06 by 0.16 eV, RPBE by 0.21 eV and PBEsol by 0.17 eV), and by 0.8 at most, and had the right sign in 86 of the 86 of 0.2 eV or more. That met our own marks. On the molecules by which we chose the PAW files, r²SCAN's shifts differed on average from those of all-electron PySCF, whose whole core relaxes, by 0.05 eV for C (1%; 10 molecules; 0.03 eV in the final-state part alone) and 0.03 eV for O (2%; 8 molecules; 0.05 eV in the final-state part alone). A line also depends on its structure: bonds 0.02 Å shorter moved one molecule's Hf 4f by 0.22 eV.", "lines": [{"line": "C 1s", "atom": "C1", "which_is": "C bonded to 3 H and C", "atoms_like_it_with_itself": 3, "bond_lengths_ang": {"H": [1.09, 1.09, 1.09], "C": [1.54]}, "binding_energy_eV": {"r²SCAN": 290.68, "HSE06": 290.71, "RPBE": 290.63, "PBEsol": 290.7}, "shifts": [{"from": "free CH4's C bonded to 4 H", "eV": {"r²SCAN": -0.16, "HSE06": -0.13, "RPBE": -0.21, "PBEsol": -0.14}, "initial-state_part_in_r²SCAN_eV": 0.56, "final-state_part_in_r²SCAN_eV": -0.72}], "in_r²SCAN": {"bader_charge_without_and_with_the_hole_e": [-0.01, -1.09], "range_of_the_like_atoms'_initial-state_shifts_from_this_one_eV": [-0.24, 0.0]}}, {"line": "C 1s", "atom": "C2", "which_is": "C bonded to 4 C", "atoms_like_it_with_itself": 1, "bond_lengths_ang": {"C": [1.52, 1.53, 1.54, 1.54]}, "binding_energy_eV": {"r²SCAN": 291.3, "HSE06": 291.39, "RPBE": 291.23, "PBEsol": 291.41}, "shifts": [{"from": "free CH4's C bonded to 4 H", "eV": {"r²SCAN": 0.46, "HSE06": 0.55, "RPBE": 0.39, "PBEsol": 0.57}, "initial-state_part_in_r²SCAN_eV": 1.53, "final-state_part_in_r²SCAN_eV": -1.07}], "in_r²SCAN": {"bader_charge_without_and_with_the_hole_e": [0.1, -1.02]}}, {"line": "C 1s", "atom": "C3", "which_is": "C bonded to 2 O and C", "atoms_like_it_with_itself": 1, "bond_lengths_ang": {"O": [1.2, 1.36], "C": [1.52]}, "binding_energy_eV": {"r²SCAN": 294.58, "HSE06": 294.83, "RPBE": 294.3, "PBEsol": 294.51}, "shifts": [{"from": "free CH4's C bonded to 4 H", "eV": {"r²SCAN": 3.74, "HSE06": 3.99, "RPBE": 3.46, "PBEsol": 3.67}, "initial-state_part_in_r²SCAN_eV": 4.13, "final-state_part_in_r²SCAN_eV": -0.39}], "in_r²SCAN": {"bader_charge_without_and_with_the_hole_e": [1.55, 0.48]}}, {"line": "O 1s", "atom": "O4", "which_is": "O bonded to C", "atoms_like_it_with_itself": 1, "bond_lengths_ang": {"C": [1.2]}, "binding_energy_eV": {"r²SCAN": 537.84, "HSE06": 537.84, "RPBE": 537.73, "PBEsol": 537.91}, "shifts": [{"from": "free H2O's O bonded to 2 H", "eV": {"r²SCAN": -2.06, "HSE06": -2.06, "RPBE": -2.17, "PBEsol": -1.99}, "initial-state_part_in_r²SCAN_eV": -0.38, "final-state_part_in_r²SCAN_eV": -1.68}], "in_r²SCAN": {"bader_charge_without_and_with_the_hole_e": [-1.19, -0.66]}}, {"line": "O 1s", "atom": "O5", "which_is": "O bonded to H and C", "atoms_like_it_with_itself": 1, "bond_lengths_ang": {"H": [0.97], "C": [1.36]}, "binding_energy_eV": {"r²SCAN": 539.82, "HSE06": 539.84, "RPBE": 539.68, "PBEsol": 539.83}, "shifts": [{"from": "free H2O's O bonded to 2 H", "eV": {"r²SCAN": -0.08, "HSE06": -0.06, "RPBE": -0.22, "PBEsol": -0.07}, "initial-state_part_in_r²SCAN_eV": 1.21, "final-state_part_in_r²SCAN_eV": -1.29}], "in_r²SCAN": {"bader_charge_without_and_with_the_hole_e": [-1.18, -0.68]}}], "agreement_of_the_functionals": {"shifts_whose_sign_they_agree_on": 4, "shifts_whose_sign_they_disagree_on": 0, "other_shifts_within_0.1_eV_of_zero_in_one_or_more": 1, "their_mean_span": "0.23 eV, or 17% of the shifts' mean size"}, "structure": {"about": "In Å. The atoms with lines are numbered.", "atoms": ["C1 0.00 0.00 0.00", "C2 0.16 -1.15 1.00", "C3 1.33 -2.01 0.58", "O4 1.30 -3.18 0.31", "O5 2.49 -1.30 0.54", "C -1.10 -2.01 1.02", "C 0.43 -0.58 2.40", "H -0.17 -0.38 -1.01", "H 0.88 0.64 -0.01", "H -0.86 0.61 0.28", "H -1.96 -1.40 1.33", "H -1.31 -2.43 0.04", "H -1.00 -2.84 1.72", "H 1.32 0.05 2.41", "H -0.42 0.02 2.72", "H 0.57 -1.38 3.13", "H 3.17 -1.93 0.26"]}, "run_times": ["the ground state of a molecule in VASP, in PBEsol and then RPBE and then r²SCAN and then HSE06 (17 atoms): 209 s on 16 vCPUs (AMD EPYC).", "a core hole of a molecule in VASP, in PBEsol and then RPBE and then r²SCAN and then HSE06, 5 runs (17 atoms): 146 to 222 s each on 16 vCPUs (AMD EPYC, Intel Xeon)."]}